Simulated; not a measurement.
{"formula": "Ba3MoO6", "space_group": "R-3", "property": "phonon spectrum", "method": {"name": "harmonic phonons by finite displacements in r²SCAN", "program": "The DFT code for the forces and phonopy 4.13 for the interpolation, with our own scripts for the force constants and sums", "known_error": "In our tests of r²SCAN on insulators without moments, the highest optical frequency at Γ, without any longitudinal shift, was typically 1.3% from the measured one (91 crystals) and the entropy at 298 K 1.2% (62), with nine in ten within about 6 and 4%, but one soft polar mode was 30% too low."}, "notes": ["The force constants are from frozen waves at 4 distinct wavevectors, on a superlattice that is at least 14 Å across.", "The LO–TO splitting is from Born charges and ε∞ found by perturbation theory with r²SCAN.", "The sums over the modes are given whether or not the crystal survives to each temperature, and leave out anharmonicity and thermal expansion.", "An instability between the calculated wavevectors could be missed, as could a weak one to a uniform strain.", "The Debye temperature is that of a Debye spectrum with the same mean frequency, and can lie far from the usual one, which rests on the sound waves.", "Wavevectors q are in the reciprocal axes of the conventional cell.", "The remaining notes are on the crystal's structure and ground state.", "The gap in r²SCAN is typically 20 to 30% too narrow, by our tests."], "caution": "Some of these results are doubtful; see the notes after them.", "structure": {"cell": {"a": 10.305, "c": 11.999}, "sites": [["Ba", "18f", 0.0401, 0.2692, 0.2064], ["Mo", "3a", 0, 0, 0], ["Mo", "3b", 0, 0, 0.5], ["O", "18f", 0.0249, 0.1635, 0.9059], ["O", "18f", 0.0225, 0.1674, 0.4104]], "relaxed_in": "r²SCAN", "starting_structure": "a calculated one from the Alexandria database"}, "values": {"has_imaginary_modes": false, "highest_frequency_cm-1": 734, "optical_frequencies_at_gamma_cm-1": [61, 61, 68, 83, 86, 86, 90, 90, 91, 103, 112, 112, 134, 140, 140, 148, 148, 148, 158, 171, 171, 185, 185, 192, 196, 196, 231, 231, 244, 269, 269, 276, 281, 341, 344, 344, 377, 395, 396, 396, 398, 398, 403, 426, 426, 450, 466, 466, 467, 467, 474, 501, 501, 539, 539, 719, 732], "frequencies_at_zone_boundary_cm-1": {"q = (1/2, 0, 1/2)": [43, 47, 49, 55, 68, 72, 74, 81, 86, 91, 95, 95, 101, 107, 110, 111, 131, 136, 147, 151, 160, 172, 176, 179, 182, 182, 187, 194, 197, 225, 237, 247, 254, 266, 282, 284, 349, 355, 356, 370, 382, 395, 404, 406, 414, 424, 425, 432, 452, 468, 468, 469, 481, 500, 503, 512, 597, 612, 720, 733], "q = (0, 1/2, 1)": [46, 57, 57, 58, 59, 63, 75, 77, 80, 83, 90, 102, 103, 115, 119, 126, 129, 139, 143, 153, 156, 159, 173, 176, 176, 178, 182, 188, 195, 221, 234, 237, 249, 258, 285, 287, 343, 350, 354, 377, 391, 393, 399, 405, 419, 424, 428, 434, 441, 466, 473, 477, 485, 496, 512, 537, 588, 617, 720, 733], "q = (0, 0, 3/2)": [49, 49, 58, 58, 75, 81, 83, 83, 83, 86, 86, 103, 105, 105, 117, 117, 126, 142, 154, 154, 161, 164, 174, 174, 174, 174, 181, 181, 184, 228, 228, 232, 250, 250, 288, 295, 365, 366, 375, 375, 380, 380, 398, 417, 417, 425, 430, 430, 466, 466, 472, 483, 483, 534, 534, 563, 563, 571, 721, 734]}, "dispersion_cm-1": {"(ζ, 0, 0)": {"ζ = 0": [0, 0, 0, 61, 61, 68, 83, 86, 86, 90, 91, 92, 103, 112, 112, 134, 140, 140, 148, 148, 158, 161, 171, 185, 185, 192, 196, 196, 200, 231, 235, 244, 269, 269, 276, 281, 341, 344, 377, 395, 395, 396, 396, 398, 403, 424, 426, 426, 450, 465, 465, 467, 474, 492, 501, 539, 539, 642, 719, 732], "ζ = 3/4*": [44, 48, 55, 58, 65, 71, 76, 81, 82, 87, 99, 100, 104, 105, 113, 124, 127, 135, 152, 156, 159, 164, 175, 177, 178, 180, 182, 185, 189, 228, 233, 237, 252, 258, 285, 292, 347, 355, 359, 373, 379, 393, 399, 411, 419, 421, 428, 429, 453, 461, 474, 476, 482, 499, 522, 538, 586, 601, 719, 733], "ζ = 3/2": [46, 57, 57, 58, 59, 63, 75, 77, 80, 83, 90, 102, 103, 115, 119, 126, 129, 139, 143, 153, 156, 159, 173, 176, 176, 178, 182, 188, 195, 221, 234, 237, 249, 258, 285, 287, 343, 350, 354, 377, 391, 393, 399, 405, 419, 424, 428, 434, 441, 466, 473, 477, 485, 496, 512, 537, 588, 617, 720, 733]}, "(ζ, ζ, 0)": {"ζ = 0": [0, 0, 0, 61, 61, 68, 83, 86, 86, 90, 91, 92, 103, 112, 112, 134, 140, 140, 148, 148, 158, 161, 171, 185, 185, 192, 196, 196, 200, 231, 235, 244, 269, 269, 276, 281, 341, 344, 377, 395, 395, 396, 396, 398, 403, 424, 426, 426, 450, 465, 465, 467, 474, 492, 501, 539, 539, 642, 719, 732], "ζ = 1/3*": [37, 48, 60, 64, 66, 67, 77, 80, 83, 85, 93, 99, 104, 108, 118, 123, 127, 134, 147, 158, 159, 166, 174, 177, 181, 182, 185, 188, 196, 225, 234, 240, 254, 263, 284, 287, 343, 350, 359, 367, 390, 397, 401, 405, 418, 420, 427, 431, 446, 463, 470, 474, 486, 495, 506, 539, 576, 624, 721, 732], "ζ = 1/2": [46, 57, 57, 58, 59, 63, 75, 77, 80, 83, 90, 102, 103, 115, 119, 126, 129, 139, 143, 153, 156, 159, 173, 176, 176, 178, 182, 188, 195, 221, 234, 237, 249, 258, 285, 287, 343, 350, 354, 377, 391, 393, 399, 405, 419, 424, 428, 434, 441, 466, 473, 477, 485, 496, 512, 537, 588, 617, 720, 733]}, "(0, 0, ζ)": {"ζ = 0": [0, 0, 0, 61, 61, 69, 83, 86, 86, 90, 90, 91, 103, 112, 112, 134, 140, 140, 148, 148, 153, 171, 171, 185, 185, 192, 194, 196, 196, 231, 231, 244, 269, 269, 277, 282, 344, 344, 368, 395, 396, 396, 398, 398, 403, 416, 426, 426, 455, 465, 465, 467, 467, 501, 501, 539, 539, 638, 719, 732], "ζ = 3/4*": [29, 29, 53, 60, 60, 74, 79, 79, 87, 87, 87, 96, 101, 106, 106, 127, 127, 143, 149, 149, 156, 173, 175, 175, 179, 179, 186, 186, 190, 235, 236, 236, 257, 257, 282, 291, 352, 352, 354, 382, 382, 384, 396, 414, 414, 420, 429, 429, 458, 462, 462, 478, 478, 502, 502, 564, 564, 606, 716, 734], "ζ = 3/2": [49, 49, 58, 58, 75, 81, 83, 83, 83, 86, 86, 103, 105, 105, 117, 117, 126, 142, 154, 154, 161, 164, 174, 174, 174, 174, 181, 181, 184, 228, 228, 232, 250, 250, 288, 295, 365, 366, 375, 375, 380, 380, 398, 417, 417, 425, 430, 430, 466, 466, 472, 483, 483, 534, 534, 563, 563, 571, 721, 734]}}, "density_of_states": {"bin_width_cm-1": 40, "percent_of_modes": [1, 11, 13, 9, 14, 4, 4, 3, 4, 7, 9, 7, 5, 2, 2, 1, 0, 1, 3]}, "mean_frequency_cm-1": 275, "mean_frequency_by_element_cm-1": {"Ba": 103, "Mo": 249, "O": 365}, "debye_temperature_of_the_mean_frequency_K": 528, "widest_gap_cm-1": 74, "branch_groups": [{"branches": 29, "range_cm-1": [0, 200], "kinetic_energy_percent": {"Ba": 61, "O": 28, "Mo": 12}}, {"branches": 5, "range_cm-1": [221, 269], "kinetic_energy_percent": {"O": 95}}, {"branches": 2, "range_cm-1": [276, 295], "kinetic_energy_percent": {"O": 97}}, {"branches": 12, "range_cm-1": [341, 434], "kinetic_energy_percent": {"O": 83, "Mo": 16}}, {"branches": 10, "range_cm-1": [441, 642], "kinetic_energy_percent": {"O": 94}}, {"branches": 1, "range_cm-1": [716, 722], "kinetic_energy_percent": {"O": 100}}, {"branches": 1, "range_cm-1": [732, 734], "kinetic_energy_percent": {"O": 100}}], "zero_point_energy_meV_per_atom": 51.2, "vibrational_free_energy_meV_per_atom": {"50 K": 51, "100 K": 48, "200 K": 33, "298 K": 10, "600 K": -100, "1000 K": -303}, "vibrational_entropy_J_per_K_mol_atoms": {"50 K": 3.1, "100 K": 8.8, "200 K": 18.8, "298 K": 26.6, "600 K": 42.3, "1000 K": 54.7}, "isochoric_heat_capacity_J_per_K_mol_atoms": {"50 K": 5.5, "100 K": 11.1, "200 K": 17.8, "298 K": 20.9, "600 K": 23.7, "1000 K": 24.5}, "isochoric_specific_heat_at_298_K_J_per_g_K": 0.346, "mean_on_site_force_constant_N_per_m": {"Ba": 108, "Mo": 474, "O": 150}, "rms_displacement_along_one_axis_at_298_K_Å": null, "rms_displacement_along_one_axis_at_0_K_Å": null, "rms_displacement_by_axis_at_298_K_Å": null}, "ground_state": {"method": "r²SCAN", "program": "dft", "energy_above_hull_meV_per_atom": 60, "magnetic_order": "none"}, "notes_on_the_results": {"notes": ["No mode is imaginary at the wavevectors that were calculated. Between them the interpolation dips to 13i cm⁻¹ in a few modes, which is probably its own error. Calculated directly at q = (0, 0, 3/8), where it gave 13i, the lowest mode is 18 cm⁻¹.", "The optical frequencies at Γ are without the shift of the longitudinal modes, which takes none above the highest.", "The zone's boundary is listed only where a wave doubles the cell. The softest mode there has 75% of its kinetic energy on Ba, 14% on Mo and 11% on O.", "The displacements are unsettled and may be far off, and the sums at 50 to 200 K are less sure than the rest, since they rest on the longest waves, which the interpolation makes too soft.", "The dispersion's lines are in the reciprocal axes of the conventional cell, and run from Γ up to the wave that doubles the primitive cell. A point with * is interpolated, which is least sure for the lowest branches, and can make a real mode imaginary. At ζ = 0 the longitudinal modes have their shift for that direction. Here the interpolation may well make the lowest modes too soft.", "The remaining notes are on the crystal's structure and ground state.", "Another structure of this formula, one from Alexandria in space group P2_1/c, lies 37 meV per atom below the crystal."]}, "run_times": {"this_property": ["r²SCAN single point (20 atoms, 4×4×4 k-mesh): 14 s on 4 vCPUs (AMD EPYC).", "r²SCAN single point, 106 runs: from 10 s (20 atoms, 4×4×4 k-mesh) to 4.0 min (160 atoms, 16 k-points) on 16 vCPUs, summing to 66 min.", "r²SCAN DFPT permittivity and Born charges with their ground state (20 atoms, 54 k-points, further k-points of its own for the field's response): 21 s on 16 vCPUs (AMD EPYC).", "phonopy, phonon spectrum and thermal properties from given force constants (20 atoms): 5 s on 4 vCPUs (AMD EPYC).", "phonopy, phonon density of states from given force constants (20 atoms): 3 s on 4 vCPUs (AMD EPYC).", "phonopy, phonon dispersion from given force constants (20 atoms): 2 s on 4 vCPUs (AMD EPYC).", "Together these used 18 vCPU-hours."]}}